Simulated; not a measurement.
{"formula": "Sb2(HPO3)3", "space_group": "P-1", "property": "spin–orbit splittings at the band edges", "method": {"name": "r²SCAN with spin–orbit coupling", "program": "dft", "known_error": "In our tests on 11 semiconductors with no atom heavier than tellurium, r²SCAN's split-off energies were typically 5% under the measured ones (in Carrier and Wei, arXiv:cond-mat/0403409), while its gaps are usually too narrow, and its spin splittings have had only one test against measurement (Sakano et al., arXiv:1205.3005)."}, "notes": ["The bands, and so the gap, were made self-consistent with spin–orbit coupling, with no atom moved.", "The crystal has an inversion, which with time reversal keeps every level twofold, so no band's spins are split.", "Coordinates of k are in the reciprocal axes of the conventional cell.", "The remaining notes are on the crystal's structure and ground state.", "The gap in r²SCAN is typically 20 to 30% too narrow, by our tests."], "structure": {"cell": {"a": 7.391, "b": 8.386, "c": 9.212, "alpha": 66.65, "beta": 80.17, "gamma": 67.88}, "sites": [["Sb", "2i", 0.002, 0.4983, 0.2289], ["Sb", "2i", 0.319, 0.845, 0.9145], ["H", "2i", 0.1642, 0.0146, 0.2726], ["H", "2i", 0.4278, 0.1618, 0.5131], ["H", "2i", 0.494, 0.488, 0.3883], ["P", "2i", 0.2312, 0.2203, 0.5591], ["P", "2i", 0.2436, 0.1158, 0.1347], ["P", "2i", 0.4428, 0.5037, 0.7655], ["O", "2i", 0.1131, 0.2652, 0.4151], ["O", "2i", 0.1308, 0.3223, 0.0935], ["O", "2i", 0.1881, 0.0609, 0.6946], ["O", "2i", 0.1934, 0.393, 0.5945], ["O", "2i", 0.2186, 0.0664, -0.0015], ["O", "2i", 0.2163, 0.5902, 0.7634], ["O", "2i", 0.457, 0.061, 0.1762], ["O", "2i", 0.4775, 0.3772, 0.1935], ["O", "2i", 0.4901, 0.7, 0.1289]], "relaxed_in": "r²SCAN", "starting_structure": "a measured one from the Crystallography Open Database"}, "values": {"r²SCAN_gap_without_the_coupling_eV": 4.45, "r²SCAN_gap_with_the_coupling_eV": 4.41, "valence_top_at": "zone-boundary point k = (0.5, 0, 0)", "conduction_bottom_at": "near k = (0.5, 0.58, 0.42)", "valence_spin_splitting_meV": 0, "valence_spin_splitting_coefficient_α_eV_Å": 0, "conduction_spin_splitting_meV": 0, "conduction_spin_splitting_coefficient_α_eV_Å": 0}, "ground_state": {"method": "r²SCAN", "program": "dft", "energy_above_hull_meV_per_atom": 48, "magnetic_order": "none"}, "notes_on_the_results": {"notes": ["Without the coupling, neither edge is a threefold level that lies clear of the other bands, so no split-off energy is given."]}, "run_times": {"this_property": ["r²SCAN+SOC single point with band energies (34 atoms, 3×3×3 k-mesh, with a search for the band edges over many further k-points): 37 s on 16 vCPUs (AMD EPYC)."]}}